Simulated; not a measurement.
{"layers_of": "HCOO", "formula": "CHO2", "series": "Only the coverage changes.", "face": "Rh(111)", "about": "Part of a network of reactions for the thermal atomic layer deposition of Rh on itself. The slab was cut from the crystal at rev-vdW-DF2's lattice (a = 3.811 Å), and is 6.6 Å thick, with its lowest 50% of atoms held. In rev-vdW-DF2's tests of this slab with Cl, CO and an adatom, a finer k-mesh than the energies' moved an energy of adsorption by up to 0.01 eV (0.6%), a wider cell (where the site was the same) by 0.04 eV (2.1%), and more held layers by 0.06 eV (3.0%), where the percentages are of those energies' mean size. The clean slab has no moment in rev-vdW-DF2, but r²SCAN+rVV10 has a magnetic state that is 3 meV an atom lower, which isn't used.", "method": "Plane-wave PAW DFT in our DFT code. rev-vdW-DF2 made the structures and vibrations, from starts that learned potentials proposed, and r²SCAN+rVV10, optB88-vdW and RPBE are single points on those structures. optB88-vdW is close kin to rev-vdW-DF2, so their agreement shows little. RPBE has no dispersion, so it binds large fragments too weakly, to the slab and to each other. A star marks what is adsorbed. Energies are electronic, with no zero-point energy unless they say so. PET-MAD ran with D3 dispersion. The slab is Rh64, with its lowest 32 atoms held, in a cell of 1.01 nm² by 25 Å, with a dipole correction. Its k-mesh is 2×2 shifted for structures and 3×3 shifted for energies, which are extrapolated from a Gaussian smearing of 0.2 eV. Each energy had a search for lower electronic states. rev-vdW-DF2's also tested for a magnet, and the other methods have spin only where it found one. Each layer is the lowest that was found with every copy whole and touching the slab, and with no atom of the slab over about 1.8 Å from its site. It has to repeat with the cell, so an order that doesn't fit is missed. Copies may not come within bonding distance, of about 1.25 single bonds, except by metal, Si or B atoms, or as bare P. Nothing here tests a layer against breaking up, or against a compound of the film.", "known_errors": ["Against 9 binding energies of H, O and small molecules on Ru, Rh and Ir, derived from measurements, the mean absolute error was 0.33 eV (29% of the mean size) in rev-vdW-DF2, 0.49 (43%) in r²SCAN+rVV10, 0.33 (29%) in optB88-vdW and 0.29 (25%) in RPBE. In rev-vdW-DF2, all of them were too strong. RPBE's error is mostly that of NH₃ and two alkanes, which it binds too weakly or not at all. In rev-vdW-DF2, 7 differences between them of over 0.2 eV (0.61 on average) were 25% off, and 100% had the right sign. So rev-vdW-DF2 missed our pass mark (0.2 eV and 25%, with differences under 50% off and 85% right in sign). Trends between faces are barely tested. No measured case had a halogen, a precursor or a large ligand, or was on Mo or a compound.", "Against the 7 densest layers seen in vacuum on Ru and Rh, the mean absolute error was 0.10 of a layer (17% of the mean size) in rev-vdW-DF2, 0.14 (23%) in r²SCAN+rVV10, 0.10 (17%) in optB88-vdW and 0.08 (14%) in RPBE. Ours end where one more molecule binds by under 30 kT, partly at assumed temperatures, and Cl's and Br's were 56% and 31% too dense in rev-vdW-DF2, though slow sticking may limit the measured ones. Against 2 measured falls of binding with coverage on Ru, the mean absolute error was 0.18 eV (41% of the mean size) in rev-vdW-DF2, 0.15 (34%) in r²SCAN+rVV10, 0.18 (40%) in optB88-vdW and 0.07 (16%) in RPBE. So rev-vdW-DF2 met our pass mark (20% in the layers, and 0.2 eV and 50% in the falls). No measured case was of a large ligand, or on Mo or a compound.", "For 42 random fragments and faces, a search twice as long from another seed differed by 0.010 eV a copy on average over 216 counts (4% of their mean change with coverage), and 0.24 at worst, where no atom of the slab had moved by over 0.8 Å. Where one had, it was 0.037 eV a copy on average over 69 counts (11% of their mean change with coverage), and 0.23 at worst.", "In 54 random cases with no spin in the narrower cells, VASP's r²SCAN+rVV10 gave the changes in a copy's mean energy with coverage within 0.011 eV of this program's on average (2.4% of their mean size), and 0.05 eV at worst."], "search": "At each count the learned potential PET-MAD began 48 to 128 relaxations, of ordered and random arrangements and of changes to the lowest. Another learned potential also ranked the lowest, with short anneals. DFT relaxed up to 4 of each count, and a lower one may exist.", "reaction": "2 H2O(g) + CH4(g) → HCOO* + 3.5 H2(g)", "how_to_read": "A further copy's energy is the mean for those added since the row before. Structures have z from the clean slab's highest atom, and leave out H. Distances between copies leave out H. Only the last listed copy vibrates, with everything else still, and it needn't be a typical one.", "clean_face_in_rev-vdW-DF2": {"sides_Å": [[10.78, 0.0], [-5.39, 9.34]], "repeats_of_its_smallest_cell": 16, "work_function_eV": 5.43, "highest_atoms_Å": "Rh -0.01 0.00 -2.17; Rh -1.35 2.34 -2.17; Rh -2.70 4.67 -2.17; Rh -4.05 7.00 -2.17; Rh 2.69 0.00 -2.17; Rh 1.34 2.34 -2.17; Rh -0.01 4.67 -2.17; Rh -1.35 7.01 -2.17; Rh 5.38 0.00 -2.17; Rh 4.04 2.34 -2.17; Rh 2.69 4.67 -2.17; Rh 1.34 7.01 -2.17; Rh 8.08 0.00 -2.17; Rh 6.73 2.34 -2.17; Rh 5.38 4.67 -2.17; Rh 4.04 7.01 -2.17; Rh -0.01 1.56 0.00; Rh -1.35 3.89 0.00; Rh -2.70 6.23 0.00; Rh -4.05 8.56 0.00; Rh 2.69 1.56 0.00; Rh 1.34 3.89 0.00; Rh -0.01 6.23 0.00; Rh -1.36 8.56 0.00; Rh 5.38 1.56 0.00; Rh 4.04 3.89 0.00; Rh 2.69 6.23 0.00; Rh 1.34 8.56 0.00; Rh 8.08 1.56 0.00; Rh 6.73 3.89 0.00; Rh 5.38 6.23 0.00; Rh 4.03 8.56 0.00"}, "layers": [{"copies": 1, "per_nm²": 1.0, "each_further_copy_eV": {"rev-vdW-DF2": 1.13, "r²SCAN+rVV10": 1.17, "optB88-vdW": 0.98, "RPBE": 2.0, "range": "1.02 eV, 77% of their mean size (0.19 eV without RPBE)", "signs": "agree"}, "in_rev-vdW-DF2": {"copies_by_their_bonds": {"O to 1 Rh (×2)": 1}, "bonds_to_the_slab_Å": {"O–Rh": "2.09"}, "mean_bader_charge_e": -0.52, "work_function_eV": 5.14, "largest_move_of_a_slab_atom_Å": 0.07, "the_last_copy's_wavenumbers_cm-1": "82 111 122 313 317 348 742 957 1292 1319 1486 2948", "structure_Å": "O 6.62 4.08 2.15; C 6.04 5.06 2.70; O 5.48 6.05 2.15"}}, {"copies": 3, "per_nm²": 3.0, "each_further_copy_eV": {"rev-vdW-DF2": 1.08, "r²SCAN+rVV10": 1.09, "optB88-vdW": 0.92, "RPBE": 2.09, "range": "1.17 eV, 90% of their mean size (0.17 eV without RPBE)", "signs": "agree"}, "mean_of_all_copies_eV": {"rev-vdW-DF2": 1.09, "r²SCAN+rVV10": 1.12, "optB88-vdW": 0.94, "RPBE": 2.06}, "in_rev-vdW-DF2": {"copies_by_their_bonds": {"O to 1 Rh (×2)": 3}, "bonds_to_the_slab_Å": {"O–Rh": "2.08 to 2.10"}, "to_the_nearest_other_copy_Å": "2.83", "mean_bader_charge_e": -0.51, "work_function_eV": 4.69, "largest_move_of_a_slab_atom_Å": 0.07, "the_last_copy's_wavenumbers_cm-1": "108 138 153 312 322 347 746 957 1298 1323 1493 2941", "structure_Å": "O -1.36 8.25 2.13; C -0.76 7.27 2.68; O -0.17 6.30 2.13; O 2.81 1.66 2.12; C 3.95 1.69 2.68; O 5.09 1.72 2.13; O 8.08 1.40 2.13; C 7.53 0.40 2.68; O 6.99 -0.60 2.13"}}, {"copies": 5, "per_nm²": 5.0, "each_further_copy_eV": {"rev-vdW-DF2": 1.13, "r²SCAN+rVV10": 1.15, "optB88-vdW": 0.96, "RPBE": 2.25, "range": "1.29 eV, 94% of their mean size (0.19 eV without RPBE)", "signs": "agree"}, "mean_of_all_copies_eV": {"rev-vdW-DF2": 1.11, "r²SCAN+rVV10": 1.13, "optB88-vdW": 0.95, "RPBE": 2.14}, "in_rev-vdW-DF2": {"copies_by_their_bonds": {"O to 1 Rh (×2)": 5}, "bonds_to_the_slab_Å": {"O–Rh": "2.08 to 2.10"}, "to_the_nearest_other_copy_Å": "2.73 to 2.75", "mean_bader_charge_e": -0.5, "work_function_eV": 4.35, "largest_move_of_a_slab_atom_Å": 0.08, "the_last_copy's_wavenumbers_cm-1": "118 130 180 318 328 349 745 956 1296 1318 1494 2927", "structure_Å": "O 6.92 4.11 2.12; C 8.06 4.05 2.66; O 9.19 3.99 2.10; O 5.14 1.74 2.12; C 4.61 2.76 2.66; O 4.08 3.76 2.11; O 0.23 1.65 2.12; C 0.74 2.68 2.66; O 1.26 3.69 2.10; O 6.98 -0.67 2.12; C 7.52 0.33 2.67; O 8.06 1.34 2.12; O -1.40 8.32 2.12; C -0.77 7.37 2.66; O -0.16 6.41 2.11"}}, {"copies": 6, "per_nm²": 6.0, "each_further_copy_eV": {"rev-vdW-DF2": 1.11, "r²SCAN+rVV10": 1.09, "optB88-vdW": 0.95, "RPBE": 2.49, "range": "1.54 eV, 109% of their mean size (0.16 eV without RPBE)", "signs": "agree"}, "mean_of_all_copies_eV": {"rev-vdW-DF2": 1.11, "r²SCAN+rVV10": 1.12, "optB88-vdW": 0.95, "RPBE": 2.2}, "in_rev-vdW-DF2": {"copies_by_their_bonds": {"O to 1 Rh (×2)": 6}, "bonds_to_the_slab_Å": {"O–Rh": "2.07 to 2.11"}, "to_the_nearest_other_copy_Å": "2.64 to 2.71", "mean_bader_charge_e": -0.49, "work_function_eV": 4.17, "largest_move_of_a_slab_atom_Å": 0.08, "the_last_copy's_wavenumbers_cm-1": "149 175 221 328 348 359 749 956 1300 1322 1494 2934", "structure_Å": "O 6.49 8.39 2.10; C 5.89 7.43 2.65; O 5.29 6.46 2.09; O 3.98 -0.53 2.10; C 3.37 0.43 2.65; O 2.77 1.39 2.10; O -1.31 3.58 2.10; C -0.76 2.58 2.65; O -0.23 1.58 2.10; O 6.67 3.77 2.08; C 6.18 2.76 2.65; O 5.70 1.72 2.12; O 3.81 4.04 2.10; C 2.68 4.03 2.65; O 1.54 4.01 2.10; O -0.17 6.27 2.09; C -1.31 6.22 2.64; O -2.45 6.18 2.09"}}, {"copies": 7, "per_nm²": 7.0, "each_further_copy_eV": {"rev-vdW-DF2": 1.17, "r²SCAN+rVV10": 1.17, "optB88-vdW": 0.99, "RPBE": 2.49, "range": "1.50 eV, 103% of their mean size (0.18 eV without RPBE)", "signs": "agree"}, "mean_of_all_copies_eV": {"rev-vdW-DF2": 1.12, "r²SCAN+rVV10": 1.13, "optB88-vdW": 0.96, "RPBE": 2.24}, "in_rev-vdW-DF2": {"copies_by_their_bonds": {"O to 1 Rh (×2)": 7}, "bonds_to_the_slab_Å": {"O–Rh": "2.07 to 2.10"}, "to_the_nearest_other_copy_Å": "2.65 to 2.69", "mean_bader_charge_e": -0.48, "work_function_eV": 4.03, "largest_move_of_a_slab_atom_Å": 0.08, "the_last_copy's_wavenumbers_cm-1": "172 180 222 324 348 355 755 955 1310 1324 1507 2929", "structure_Å": "O 6.47 8.39 2.09; C 5.95 7.37 2.64; O 5.41 6.38 2.08; O 2.63 6.56 2.10; C 2.09 7.57 2.65; O 1.57 8.57 2.09; O 3.96 -0.57 2.09; C 3.35 0.39 2.64; O 2.75 1.35 2.09; O -1.32 3.56 2.10; C -0.79 2.55 2.65; O -0.26 1.55 2.09; O 6.69 3.75 2.08; C 6.15 2.76 2.64; O 5.62 1.74 2.10; O 3.81 3.97 2.09; C 2.67 3.95 2.64; O 1.54 3.92 2.09; O -0.22 6.21 2.09; C -1.35 6.17 2.64; O -2.49 6.16 2.08"}}, {"copies": 8, "per_nm²": 7.9, "each_further_copy_eV": {"rev-vdW-DF2": 1.47, "r²SCAN+rVV10": 1.39, "optB88-vdW": 1.33, "RPBE": 3.29, "range": "1.96 eV, 105% of their mean size (0.14 eV without RPBE)", "signs": "agree"}, "mean_of_all_copies_eV": {"rev-vdW-DF2": 1.16, "r²SCAN+rVV10": 1.16, "optB88-vdW": 1.0, "RPBE": 2.37}, "in_rev-vdW-DF2": {"copies_by_their_bonds": {"O to 1 Rh (×2)": 8}, "bonds_to_the_slab_Å": {"O–Rh": "2.07"}, "to_the_nearest_other_copy_Å": "2.59", "mean_bader_charge_e": -0.47, "work_function_eV": 3.9, "largest_move_of_a_slab_atom_Å": 0.03, "the_last_copy's_wavenumbers_cm-1": "176 211 248 321 348 358 761 954 1318 1324 1517 2924", "structure_Å": "O 1.13 3.87 2.07; C -0.01 3.90 2.62; O -1.14 3.93 2.07; O 2.90 1.59 2.07; C 4.03 1.56 2.62; O 5.17 1.53 2.07; O 3.82 8.54 2.07; C 2.69 8.56 2.62; O 1.55 8.59 2.07; O 1.26 -0.57 2.07; C 0.67 0.40 2.62; O 0.07 1.36 2.07; O 3.95 4.10 2.07; C 3.36 5.06 2.62; O 2.77 6.03 2.07; O 6.81 3.70 2.07; C 7.40 2.73 2.62; O 8.00 1.76 2.07; O -0.09 6.43 2.07; C -0.68 7.40 2.62; O -1.27 8.36 2.07; O 5.60 6.26 2.07; C 6.73 6.23 2.62; O 7.86 6.20 2.07"}}, {"copies": 9, "per_nm²": 8.9, "each_further_copy_eV": {"rev-vdW-DF2": 4.17, "r²SCAN+rVV10": 4.49, "optB88-vdW": 3.98, "RPBE": 5.22, "range": "1.24 eV, 28% of their mean size (0.51 eV without RPBE)", "signs": "agree"}, "mean_of_all_copies_eV": {"rev-vdW-DF2": 1.5, "r²SCAN+rVV10": 1.53, "optB88-vdW": 1.33, "RPBE": 2.69}, "in_rev-vdW-DF2": {"copies_by_their_bonds": {"O to 1 Rh (×2)": 7, "O to 1 Rh": 2}, "bonds_to_the_slab_Å": {"O–Rh": "1.99 to 2.07"}, "to_the_nearest_other_copy_Å": "2.45 to 2.58", "mean_bader_charge_e": -0.45, "work_function_eV": 5.5, "largest_move_of_a_slab_atom_Å": 0.11, "the_last_copy_is_bonded": "O to 1 Rh", "the_last_copy's_wavenumbers_cm-1": "90 141 215 245 259 343 660 1016 1177 1336 1576 2943", "structure_Å": "O 1.43 8.37 2.08; C 1.93 7.33 2.62; O 2.51 6.38 2.03; O 4.15 -0.62 2.06; C 4.68 0.38 2.62; O 5.22 1.38 2.07; O 7.98 1.75 2.04; C 7.42 2.73 2.61; O 6.84 3.71 2.06; O 4.18 4.02 2.03; C 4.71 5.02 2.59; O 5.26 6.00 2.03; O 0.15 1.52 2.04; C 1.28 1.43 2.60; O 2.42 1.49 2.06; O 4.24 8.42 2.03; C 4.22 8.94 3.24; O 4.75 8.38 4.19; O -1.29 4.12 2.04; C -0.79 5.15 2.59; O -0.27 6.15 2.02; O -3.96 8.35 2.02; C -3.46 7.35 2.61; O -2.90 6.36 2.05; O 1.35 4.04 2.14; C 1.87 4.02 3.34; O 1.43 4.71 4.27"}}, {"copies": 10, "per_nm²": 9.9, "each_further_copy_eV": {"rev-vdW-DF2": 4.6, "r²SCAN+rVV10": 4.92, "optB88-vdW": 4.4, "RPBE": 5.73, "range": "1.33 eV, 27% of their mean size (0.52 eV without RPBE)", "signs": "agree"}, "mean_of_all_copies_eV": {"rev-vdW-DF2": 1.81, "r²SCAN+rVV10": 1.87, "optB88-vdW": 1.64, "RPBE": 2.99}, "in_rev-vdW-DF2": {"copies_by_their_bonds": {"O to 1 Rh (×2)": 6, "O to 1 Rh": 4}, "bonds_to_the_slab_Å": {"O–Rh": "1.96 to 2.06"}, "to_the_nearest_other_copy_Å": "2.45 to 2.66", "mean_bader_charge_e": -0.43, "work_function_eV": 6.49, "largest_move_of_a_slab_atom_Å": 0.09, "the_last_copy_is_bonded": "O to 1 Rh", "the_last_copy's_wavenumbers_cm-1": "90 121 174 201 266 279 660 980 1125 1307 1595 2986", "structure_Å": "O 1.54 4.00 2.00; C 1.18 3.94 3.27; O 2.01 3.97 4.16; O -4.05 8.30 2.01; C -3.50 7.32 2.59; O -2.89 6.36 2.02; O 6.92 3.91 2.05; C 8.06 3.91 2.61; O 9.19 3.84 2.04; O 7.93 1.40 2.05; C 7.32 0.44 2.59; O 6.80 -0.56 2.03; O 2.89 6.18 2.02; C 4.02 6.05 2.58; O 5.15 6.03 2.02; O 0.23 1.54 2.02; C 1.36 1.40 2.56; O 2.48 1.46 1.98; O 5.24 1.73 2.05; C 4.65 2.70 2.60; O 4.10 3.67 2.01; O 4.14 8.50 2.11; C 4.42 8.91 3.33; O 4.72 8.14 4.23; O -1.37 8.62 2.08; C -1.20 9.00 3.33; O -2.10 9.24 4.12; O -0.24 6.13 2.00; C 0.14 6.46 3.22; O -0.59 6.26 4.18"}}, {"copies": 11, "per_nm²": 10.9, "each_further_copy_eV": {"rev-vdW-DF2": 6.39, "r²SCAN+rVV10": 6.86, "optB88-vdW": 6.21, "RPBE": 7.43, "range": "1.22 eV, 18% of their mean size (0.65 eV without RPBE)", "signs": "agree"}, "mean_of_all_copies_eV": {"rev-vdW-DF2": 2.22, "r²SCAN+rVV10": 2.32, "optB88-vdW": 2.06, "RPBE": 3.39}, "in_rev-vdW-DF2": {"copies_by_their_bonds": {"O to 1 Rh": 6, "O to 1 Rh (×2)": 4, "H to 1 Rh; O to 1 Rh": 1}, "bonds_to_the_slab_Å": {"H–Rh": "1.80", "O–Rh": "1.94 to 2.05"}, "to_the_nearest_other_copy_Å": "2.37 to 2.58", "mean_bader_charge_e": -0.39, "work_function_eV": 7.34, "largest_move_of_a_slab_atom_Å": 0.13, "the_last_copy_is_bonded": "O to 1 Rh", "the_last_copy's_wavenumbers_cm-1": "131 153 185 227 288 307 626 957 1070 1330 1619 2909", "structure_Å": "O 6.94 3.75 1.98; C 7.01 4.26 3.20; O 7.66 3.75 4.09; O 5.54 6.48 2.03; C 5.92 7.56 2.58; O 6.47 8.54 1.99; O 1.02 8.50 1.96; C -0.09 8.36 2.55; O -1.22 8.45 2.00; O 1.45 4.21 2.02; C 0.82 5.15 2.58; O 0.21 6.07 1.97; O -0.04 1.72 1.98; C -0.58 2.71 2.56; O -1.16 3.69 2.00; O 2.62 1.75 2.03; C 2.29 1.28 3.22; O 1.92 2.02 4.12; O 3.70 8.31 2.03; C 3.09 7.29 2.52; O 2.81 7.00 3.66; O 4.19 4.30 2.03; C 3.85 4.13 3.29; O 4.47 4.64 4.21; O 8.11 1.45 2.13; C 8.17 0.85 3.31; O 9.02 1.05 4.16; O 5.27 1.65 2.06; C 5.37 1.67 3.38; O 4.69 0.98 4.13; O -2.45 6.08 2.09; C -2.22 6.59 3.29; O -1.45 6.11 4.10"}}, {"copies": 12, "per_nm²": 11.9, "each_further_copy_eV": {"rev-vdW-DF2": 7.06, "r²SCAN+rVV10": 7.3, "optB88-vdW": 6.91, "RPBE": 8.61, "range": "1.70 eV, 23% of their mean size (0.39 eV without RPBE)", "signs": "agree"}, "mean_of_all_copies_eV": {"rev-vdW-DF2": 2.63, "r²SCAN+rVV10": 2.74, "optB88-vdW": 2.46, "RPBE": 3.83}, "in_rev-vdW-DF2": {"copies_by_their_bonds": {"O to 1 Rh": 7, "O to 2 Rh": 2, "O to 1 Rh (×2)": 2, "O to 3 Rh": 1}, "bonds_to_the_slab_Å": {"O–Rh": "1.97 to 2.35"}, "to_the_nearest_other_copy_Å": "2.40 to 2.54", "mean_bader_charge_e": -0.38, "work_function_eV": 7.97, "largest_move_of_a_slab_atom_Å": 0.15, "the_last_copy_is_bonded": "O to 1 Rh", "the_last_copy's_wavenumbers_cm-1": "133 165 186 242 266 390 635 1001 1060 1284 1550 2781", "structure_Å": "O 0.47 0.42 1.76; C 0.60 0.42 3.11; O 0.43 1.38 3.82; O 1.32 8.64 2.15; C 0.75 8.47 3.34; O 1.20 9.03 4.33; O 4.10 5.34 1.37; C 4.14 5.30 2.81; O 3.60 4.43 3.40; O 7.75 1.67 1.95; C 8.69 1.76 2.86; O 8.44 1.90 4.05; O 6.14 6.98 2.01; C 7.22 6.63 2.57; O 8.28 6.35 1.95; O 0.08 6.13 2.00; C 1.21 6.04 2.64; O 1.36 5.96 3.84; O -1.19 8.95 1.93; C -2.20 8.83 2.77; O -2.09 8.78 3.97; O 6.54 4.32 2.10; C 6.66 4.05 3.40; O 6.22 4.80 4.25; O 4.88 2.39 1.71; C 5.12 1.88 2.95; O 4.45 2.08 3.92; O -1.44 3.93 2.07; C -1.03 4.27 3.32; O -1.69 4.95 4.07; O 2.55 1.80 1.97; C 2.02 2.78 2.56; O 1.40 3.72 1.96; O 3.84 8.07 2.04; C 3.72 8.29 3.34; O 4.36 7.68 4.19"}}], "denser_layers": "The search stopped once further copies bound over 3.5 eV more weakly than a lone one on PET-MAD. Beyond 10 in the cell further copies bind over 3.5 eV more weakly than a lone one in rev-vdW-DF2, so those rows are forced packings. A real layer may saturate well before that.", "lower_structures": ["In rev-vdW-DF2, with 11 in the cell, a start in which two copies came within bonding distance ended 5.57 eV a cell lower, so that layer is at best metastable.", "In rev-vdW-DF2, with 12 in the cell, a start in which two copies came within bonding distance ended 12.52 eV a cell lower, so that layer is at best metastable."], "whether_the_methods_agree_on_further_copies": {"margin_eV": 0.05, "on_each_member's_sign": {"agree": 10, "disagree": 0}, "on_each_pair's_order": {"agree": 36, "disagree": 3, "too_close_to_tell": 6}}, "run_times": ["a search for a fragment's layers with the learned potential PET-MAD (112 atoms): 2,996 s on 16 vCPUs (AMD EPYC).", "anneals by molecular dynamics, and relaxations with a learned potential, and not DFT, 10 runs (68 to 112 atoms): 86 to 185 s each on one shared H100.", "relaxations with a learned potential, and not DFT, 10 runs (68 to 112 atoms): 1 to 10 s each on one shared H100.", "rev-vdW-DF2 relaxation of a slab in our DFT code, 41 runs (64 to 112 atoms): 27 to 1,130 s each on 16 vCPUs (AMD EPYC).", "rev-vdW-DF2 single point on a slab in our DFT code, with a search for lower electronic states, 12 runs (64 to 112 atoms): 18 to 390 s each on 16 vCPUs (AMD EPYC).", "r²SCAN+rVV10 single point on a slab in our DFT code, with a search for lower electronic states, 11 runs (64 to 112 atoms): 101 to 189 s each on 16 vCPUs (AMD EPYC).", "optB88-vdW single point on a slab in our DFT code, with a search for lower electronic states, 11 runs (64 to 112 atoms): 40 to 78 s each on 16 vCPUs (AMD EPYC).", "RPBE single point on a slab in our DFT code, with a search for lower electronic states, 11 runs (64 to 112 atoms): 29 to 56 s each on 16 vCPUs (AMD EPYC).", "rev-vdW-DF2 force constants of an adsorbate by finite differences in our DFT code, 10 runs (68 to 112 atoms): 300 to 504 s each on 16 vCPUs (AMD EPYC)."]}